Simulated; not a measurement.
{"material": "amorphous SiO₂/largely crystalline HfO₂ with an oxide layer of 50% Tc and 50% Y, at 3.6×10¹⁴ cations/cm²", "family": "thinner and thicker dipole layers between amorphous silica and largely crystalline hafnia", "design": {"dopant": "Tc", "codopant": "Y", "share": 50, "cations": 4}, "added_cations_1e14_per_cm2": {"Tc": 1.81, "Y": 1.81}, "method": "Learned potentials made this structure. NEP89 quenched the two films, and PET-MAD relaxed them, and then, with every mass set to 25 u, melted the middle of the stack at 5000 K, held it at 3200 K for 4.5 ps, cooled it to 1400 K in 9 ps and then to 100 K, and relaxed it. r²SCAN at 500 eV (PAW, Γ point, dipole correction) then relaxed it for up to 12 steps, towards 0.12 eV/Å. Atoms tagged 0 stayed where the potentials put them, and those tagged 2 moved as one body. The undoped stacks' and crystalline oxides' values were calculated beforehand in the DFT code, with the same PAW files. A threshold shift is the vacuum step of a blank, which is the same stack with a layer of HfO₂, less this stack's. In trials with Tc alone, at eight cations a cell, no chain of bonds joined the silica to the hafnia in 8 of 11 cells. The shift of such a cell is that of two separate faces with the oxide between them, and not of a bonded gate stack. The blank's layer has as many cations as this one. What HSE06 adds to the blank is taken from a blank with eight. No cell was tested for whether bonds still join the silica to the hafnia.", "check_against_measurements": "At this dose the method failed its check. With La, Al and Y, mean shifts from the blank were 0.165 V off, where predicting no shift gives 0.166, though the three came out in the measured order. From the stack with no layer, which wasn't the check's zero, they were 0.05 V off. The measured values were interpolated or scaled from other doses, and the other elements and quantities are unchecked at this one. No measured shift was compared for Tc. Measured with Y alone, in other stacks: −0.14 V for 0.1 nm of its oxide, and −0.22 V for 0.7 nm (Zheng et al., IEEE Transactions on Electron Devices, 2022).", "limits": "There is no silicon channel, gate metal or fixed charge, and the layer was put at the interface by hand. The potentials have no explicit long-range electrostatics. PET-MAD's energies favour large dipoles more than r²SCAN's do, so it probably exaggerates differences between layers. The slab's free faces can set its gap. The melt's height is fixed by an assumed volume for each oxide, which the added thickness mostly repeats.", "note": "This is one small glass. Its step scatters from glass to glass by 0.6 to 1.2 V, depending on the layer, so only the mean of many is a prediction. A state's shares are as the DFT code divides it among the atoms, and another division would give other shares.", "zero_of_the_shifts": "The blank only adds HfO₂ to HfO₂, which should shift nothing, yet its vacuum step lies 0.21 ± 0.05 V from that of the stack with no layer, for an unknown cause. So the zero of these shifts is unsure by about that much, and those from the blank were mostly more negative than the measured ones.", "threshold_shift_of_all_cells_V": {"mean": -0.266, "standard_error": 0.083, "cells": 114, "mean_from_the_stack_with_no_layer": -0.044}, "r2SCAN": {"vacuum_step_hafnia_less_silica_eV": -0.855, "slab_gap_eV": 2.002, "highest_filled_state_shares": {"Si": 0.0, "O": 0.95, "Hf": 0.04, "Y": 0.0, "Tc": 0.0}, "lowest_empty_state_shares": {"Si": 0.01, "O": 0.48, "Hf": 0.01, "Y": 0.0, "Tc": 0.5}, "threshold_shift_V": -0.746, "largest_force_left_eV_per_angstrom": 0.603, "dopants": {"Tc": {"effective_coordination_number": 3.91, "oxygen_bond_angstrom": 1.727, "share_of_its_oxygens_on_Si": 0.12, "share_of_its_oxygens_on_Hf": 0.38}, "Y": {"effective_coordination_number": 5.53, "oxygen_bond_angstrom": 2.276, "share_of_its_oxygens_on_Si": 0.1, "share_of_its_oxygens_on_Hf": 0.9}}, "Si_O_Si_bridges": 47, "oxygens_on_one_Si": 2, "O_O_bonds": 0}, "structure_from_the_learned_potentials": {"cell_angstrom": [10.5, 10.5, 29.0], "elements": "Si Si O O Si O O Si O Si Si Si O O O O Si Si O O O O Si O O O O O Si O Si O O O O O Si O Si O Si O O O O O O O O O Si O Si Si Si Si O Si O O O O O Si Si O O O O O O Si O O O O O O Hf O O O O O Hf O O Hf O Hf O O Hf O O O Hf Hf O Hf Hf O O Hf O O O O Hf Hf O Hf Hf Hf O O O O Hf O O O O O O O Hf O Hf Hf O O Hf O O O O Hf Hf Hf O Hf O O O Y O O Y Tc O O O O O Tc O O", "tags": "10011110111001011101001010100101101010011100011111101000111000010011101011221221211222222111112112122221121222212121111222111111212221212121112211111111111111", "positions_angstrom": [[7.008, 4.052, 12.4], [10.06, 7.42, 6.486], [2.42, 7.739, 7.624], [3.472, 8.084, 9.948], [10.213, 1.011, 12.709], [0.585, 3.511, 9.573], [6.175, 5.942, 10.0], [6.4, 3.985, 7.032], [5.297, 10.223, 10.909], [2.373, 1.592, 12.134], [7.37, 1.158, 12.622], [7.18, 6.887, 6.179], [9.618, 8.591, 7.537], [3.885, 1.296, 12.595], [2.889, 2.609, 8.548], [0.586, 9.372, 9.89], [0.529, 3.453, 11.184], [7.568, 5.094, 9.645], [6.654, 5.325, 6.089], [10.395, 4.862, 11.665], [2.307, 5.9, 5.828], [6.117, 7.909, 5.449], [4.946, 5.414, 10.994], [0.992, 3.598, 7.022], [4.274, 4.199, 10.153], [8.722, 7.001, 5.62], [1.768, 8.238, 11.958], [6.251, 1.048, 8.596], [8.091, 9.01, 7.902], [5.686, 4.971, 12.361], [3.432, 8.661, 8.474], [2.071, 0.76, 10.777], [1.242, 1.194, 13.297], [0.709, 1.144, 8.47], [7.724, 4.115, 10.949], [4.889, 4.062, 7.602], [10.214, 6.163, 10.69], [2.571, 5.163, 8.303], [4.986, 8.916, 6.074], [5.261, 9.962, 17.271], [1.536, 0.092, 9.396], [10.16, 9.963, 12.269], [0.806, 8.001, 5.582], [0.138, 6.085, 7.246], [6.625, 2.439, 6.451], [6.315, 0.12, 13.245], [7.603, 0.876, 11.033], [1.264, 6.453, 10.199], [10.111, 2.175, 11.576], [8.991, 5.902, 9.639], [2.527, 7.218, 10.929], [2.778, 10.134, 8.467], [0.325, 8.8, 11.404], [1.266, 2.675, 8.357], [3.678, 4.028, 8.668], [6.469, 0.862, 6.971], [3.678, 6.268, 11.555], [4.841, 10.403, 12.549], [6.572, 2.55, 12.676], [7.447, 4.266, 8.231], [7.717, 10.283, 6.915], [4.834, 8.659, 7.68], [3.55, 8.438, 5.387], [6.614, 0.14, 9.963], [1.484, 5.181, 7.077], [7.299, 7.582, 7.665], [2.01, 3.162, 11.833], [7.579, 9.44, 9.387], [8.777, 1.188, 13.466], [5.354, 0.035, 6.046], [4.089, 9.407, 13.545], [2.321, 7.546, 6.009], [2.8, 9.594, 17.966], [1.912, 4.744, 16.501], [3.726, 4.423, 23.562], [6.171, 7.917, 23.609], [9.898, 4.191, 18.581], [6.49, 6.165, 21.797], [7.607, 0.917, 22.077], [2.419, 4.252, 20.007], [3.77, 6.162, 21.601], [7.628, 2.481, 17.863], [2.627, 8.075, 19.999], [9.024, 9.665, 21.6], [7.608, 4.416, 22.083], [8.978, 7.918, 23.558], [3.724, 0.918, 23.552], [2.359, 7.914, 22.079], [6.166, 0.913, 23.602], [1.312, 4.634, 18.392], [5.072, 4.183, 19.643], [9.387, 6.774, 14.564], [9.038, 9.829, 19.417], [7.34, 8.524, 15.372], [8.972, 0.919, 23.554], [5.111, 0.938, 19.734], [1.668, 7.865, 18.244], [10.272, 6.165, 23.186], [0.281, 9.319, 18.46], [2.359, 4.416, 22.083], [5.024, 9.663, 23.181], [6.489, 2.667, 21.795], [1.244, 9.666, 21.799], [3.548, 6.056, 16.235], [6.816, 2.408, 15.388], [6.17, 4.412, 23.613], [0.34, 6.466, 18.79], [9.018, 2.67, 21.601], [5.021, 6.164, 23.189], [2.356, 0.917, 22.082], [3.769, 2.673, 21.603], [8.678, 6.077, 19.239], [7.611, 7.915, 22.083], [3.804, 2.662, 19.446], [1.24, 6.165, 21.792], [2.231, 7.673, 16.237], [7.677, 9.823, 17.952], [8.277, 7.96, 19.93], [8.808, 2.697, 19.384], [8.976, 4.423, 23.559], [3.772, 9.663, 21.597], [1.239, 2.666, 21.792], [2.52, 0.846, 19.872], [5.304, 8.203, 19.35], [2.236, 0.772, 16.175], [6.632, 6.311, 18.614], [1.447, 0.677, 18.068], [7.764, 0.907, 19.967], [10.271, 9.665, 23.188], [4.838, 6.079, 19.649], [0.921, 7.913, 23.609], [0.915, 0.917, 23.611], [5.021, 2.666, 23.188], [4.98, 7.5, 16.342], [0.919, 4.413, 23.609], [7.857, 4.441, 20.044], [3.728, 7.916, 23.551], [4.02, 9.704, 19.554], [10.27, 2.666, 23.186], [6.421, 8.162, 17.583], [4.301, 4.522, 15.383], [6.302, 1.041, 18.113], [6.495, 9.664, 21.789], [9.018, 6.167, 21.6], [2.083, 2.667, 18.075], [3.6, 9.43, 15.732], [10.156, 1.199, 18.935], [8.65, 7.26, 17.329], [3.153, 2.835, 16.066], [8.926, 7.93, 15.687], [3.312, 6.125, 18.275], [10.05, 9.184, 15.664], [7.5, 4.924, 16.418], [9.509, 3.155, 15.726], [4.663, 2.256, 17.588], [7.941, 3.674, 15.381], [7.956, 4.43, 13.682], [9.793, 7.55, 11.426]]}, "structure_after_r2SCAN": {"cell_angstrom": [10.5, 10.5, 29.0], "elements": "Si Si O O Si O O Si O Si Si Si O O O O Si Si O O O O Si O O O O O Si O Si O O O O O Si O Si O Si O O O O O O O O O Si O Si Si Si Si O Si O O O O O Si Si O O O O O O Si O O O O O O Hf O O O O O Hf O O Hf O Hf O O Hf O O O Hf Hf O Hf Hf O O Hf O O O O Hf Hf O Hf Hf Hf O O O O Hf O O O O O O O Hf O Hf Hf O O Hf O O O O Hf Hf Hf O Hf O O O Y O O Y Tc O O O O O Tc O O", "tags": "10011110111001011101001010100101101010011100011111101000111000010011101011221221211222222111112112122221121222212121111222111111212221212121112211111111111111", "positions_angstrom": [[7.067, 4.083, 12.433], [10.06, 7.42, 6.486], [2.42, 7.739, 7.624], [3.488, 8.063, 9.937], [10.212, 0.968, 12.671], [0.6, 3.506, 9.582], [6.209, 5.936, 9.996], [6.4, 3.985, 7.032], [5.346, 10.191, 10.792], [2.364, 1.542, 12.12], [7.358, 1.197, 12.671], [7.18, 6.887, 6.179], [9.618, 8.591, 7.537], [3.899, 1.232, 12.495], [2.889, 2.609, 8.548], [0.58, 9.345, 9.833], [0.542, 3.432, 11.194], [7.586, 5.06, 9.654], [6.654, 5.325, 6.089], [10.42, 4.844, 11.676], [2.307, 5.9, 5.828], [6.117, 7.909, 5.449], [4.978, 5.415, 10.987], [0.992, 3.598, 7.022], [4.283, 4.21, 10.147], [8.722, 7.001, 5.62], [1.759, 8.24, 11.914], [6.251, 1.048, 8.596], [8.091, 9.01, 7.902], [5.72, 4.969, 12.35], [3.432, 8.661, 8.474], [2.054, 0.732, 10.753], [1.237, 1.122, 13.247], [0.709, 1.144, 8.47], [7.713, 4.063, 10.943], [4.889, 4.062, 7.602], [10.241, 6.124, 10.677], [2.571, 5.163, 8.303], [4.986, 8.916, 6.074], [6.239, 10.538, 16.976], [1.523, 0.078, 9.377], [10.123, 9.932, 12.194], [0.806, 8.001, 5.582], [0.138, 6.085, 7.246], [6.625, 2.439, 6.451], [6.232, 0.187, 13.262], [7.552, 0.941, 11.069], [1.298, 6.413, 10.206], [10.106, 2.163, 11.567], [9.022, 5.834, 9.629], [2.547, 7.206, 10.932], [2.778, 10.134, 8.467], [0.317, 8.774, 11.344], [1.266, 2.675, 8.357], [3.678, 4.028, 8.668], [6.469, 0.862, 6.971], [3.714, 6.272, 11.562], [4.854, 10.356, 12.364], [6.589, 2.604, 12.819], [7.447, 4.266, 8.231], [7.717, 10.283, 6.915], [4.834, 8.659, 7.68], [3.55, 8.438, 5.387], [6.672, 0.169, 9.939], [1.484, 5.181, 7.077], [7.299, 7.582, 7.665], [2.025, 3.122, 11.83], [7.655, 9.48, 9.393], [8.788, 1.134, 13.446], [5.354, 0.035, 6.046], [4.202, 9.219, 13.242], [2.321, 7.546, 6.009], [3.803, 10.205, 17.526], [2.974, 5.311, 15.953], [4.799, 5.045, 23.083], [7.244, 8.539, 23.131], [10.996, 4.75, 18.06], [7.564, 6.788, 21.319], [8.681, 1.54, 21.599], [3.46, 4.884, 19.527], [4.843, 6.784, 21.122], [8.789, 3.08, 17.314], [3.71, 8.66, 19.529], [10.098, 10.287, 21.122], [8.681, 5.039, 21.605], [10.052, 8.54, 23.08], [4.798, 1.54, 23.074], [3.432, 8.537, 21.6], [7.239, 1.535, 23.124], [2.394, 5.248, 17.871], [6.128, 4.811, 19.206], [10.329, 7.206, 14.103], [10.063, 10.462, 18.926], [8.29, 8.992, 14.92], [10.045, 1.542, 23.075], [6.188, 1.569, 19.253], [2.67, 8.472, 17.827], [11.346, 6.787, 22.708], [1.291, 9.938, 17.981], [3.432, 5.039, 21.605], [6.097, 10.285, 22.702], [7.563, 3.29, 21.316], [2.318, 10.288, 21.321], [4.572, 6.662, 15.747], [7.492, 2.486, 15.413], [7.243, 5.034, 23.134], [1.356, 7.052, 18.354], [10.091, 3.293, 21.122], [6.095, 6.786, 22.71], [3.429, 1.539, 21.603], [4.842, 3.295, 21.124], [9.743, 6.698, 18.779], [8.684, 8.537, 21.604], [4.852, 3.295, 19.003], [2.313, 6.787, 21.313], [3.188, 8.263, 15.877], [8.718, 10.429, 17.446], [9.309, 8.585, 19.436], [9.907, 3.322, 18.932], [10.05, 5.045, 23.08], [4.845, 10.285, 21.118], [2.312, 3.288, 21.313], [3.584, 1.466, 19.404], [6.355, 8.79, 18.956], [3.279, 1.388, 15.717], [7.659, 6.914, 18.154], [2.491, 1.297, 17.621], [8.817, 1.559, 19.461], [11.344, 10.287, 22.71], [5.827, 6.693, 19.174], [1.994, 8.535, 23.13], [1.988, 1.539, 23.132], [6.094, 3.288, 22.709], [5.96, 8.129, 15.984], [1.992, 5.035, 23.13], [8.941, 5.047, 19.556], [4.801, 8.538, 23.073], [5.106, 10.343, 19.058], [11.343, 3.288, 22.707], [7.447, 8.751, 17.186], [5.538, 5.095, 15.193], [7.328, 1.668, 17.565], [7.568, 10.286, 21.311], [10.091, 6.79, 21.122], [3.122, 3.286, 17.605], [4.546, 9.979, 15.38], [11.222, 1.807, 18.509], [9.689, 7.793, 16.861], [4.24, 3.429, 15.617], [9.889, 8.401, 15.191], [4.295, 6.684, 17.782], [10.998, 9.664, 15.139], [8.518, 5.316, 16.145], [10.223, 3.414, 15.078], [5.661, 2.873, 17.186], [8.614, 3.848, 15.309], [8.123, 4.483, 13.594], [9.788, 7.527, 11.349]]}, "run_times": ["melt and quench of 2 cells with the learned potential PET-MAD, 64 runs (158 atoms): 2,080 to 5,128 s each on 4 vCPUs (AMD EPYC, Intel Xeon).", "r²SCAN relaxation, 128 runs (158 atoms): 125 to 677 s each on 16 vCPUs (AMD EPYC, Intel Xeon).", "HSE06 single point, 3 runs (158 atoms): 720 to 1,061 s each on 16 vCPUs (AMD EPYC)."]}